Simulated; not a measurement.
{"formula": "Hf2N2S", "space_group": "P-3m1", "property": "point defect", "of": {"defect": "interstitial H"}, "method": {"name": "DD-RSH-CAM supercell at one k-point, with the atoms held where r²SCAN left them after a search in PBEsol, and corrected for its size", "program": "VASP 6.6.1, with our DFT code for the band gap and the permittivities, and pydefect 0.10.1 for the correction", "known_error": "Hydrogen's levels were 0.13 eV from measured ones on average in eight semiconductors."}, "notes": ["Charges from +1 to −1 were calculated, in a supercell of 60 atoms whose images lie 9.6 Å apart. There, at one mean-value k-point, away from Γ, VASP relaxed eleven defect structures with PBEsol, and then, with r²SCAN, the best at each charge that the defect held. A relaxation stops, often at its first step in the second functional, once it is predicted to gain under 4 meV more in the first or 8 meV in the second, and that gain is counted. One that runs out of steps may have up to 50 meV left. The size correction (after Kumagai and Oba) uses a static permittivity of 21 to 25 by axis.", "Only its likeliest places were calculated, so a lower one may have been missed. Only the nearest neighbours are listed, so longer bonds may be left out.", "The remaining notes are on the crystal's structure and ground state.", "A real form can lie above another if it is made at high pressure or temperature. DFT can also misrank two forms, as r²SCAN puts rutile above anatase, and hcp Co above bcc.", "The gap in r²SCAN is typically 20 to 30% too narrow, by our tests."], "caution": "The crystal's structure or ground state is in some doubt; see the notes after the results.", "values": {"host_band_gap_eV": 1.89, "stable_charges": [1, -1], "transition_levels": [{"charges": "+1/-1", "above_valence_band_eV": 1.37, "below_conduction_band_eV": 0.52}]}, "structure": {"cell": {"a": 3.579, "c": 6.418}, "sites": [["Hf", "2d", "1/3", "2/3", 0.2966], ["N", "2d", "1/3", "2/3", 0.6342], ["S", "1a", 0, 0, 0]], "relaxed_in": "r²SCAN", "starting_structure": "a calculated one from the Materials Project"}, "ground_state": {"method": "r²SCAN", "program": "our DFT code", "energy_above_hull_meV_per_atom": 15, "magnetic_order": "none"}, "notes_on_the_results": {"notes": ["VASP then ran DD-RSH-CAM on two of the defect's structures and on the perfect cell, with the atoms held. Those are the states that were stable in r²SCAN or might become so, and the hybrid hasn't tested any other charge. The valence-band top is the perfect cell's highest level, moved by r²SCAN's step from its k-point to the true top, and the gap of 1.9 eV is DD-RSH-CAM's by our DFT code. These values leave out spin–orbit coupling, which hardly changes the ground state's gap. DD-RSH-CAM's share of exact exchange falls from 100% at short range to 13% at long range, which is the inverse of the crystal's electronic permittivity, and is half way between at 0.3 Å. Where a band edge is made of d levels whose shell isn't full, DD-RSH-CAM's gap can be far too wide: by 1 to 3 eV in the monoxides from MnO to NiO (Liu et al., 2020, J. Phys.: Condens. Matter 32, 015502). In our tests it is 0.7 eV too wide in TiO₂, whose shell is empty, and in LiCoO₂, whose cobalt has no moment, it is 6.5 eV where HSE06 gives 4.2.", "As the Fermi level rises through the gap, the defect's charge goes from +1 to −1. (+1/−1) lies 1.37 eV above the valence-band top and 0.52 eV below the conduction-band bottom. It takes more than one electron at once (negative U), and there the charge 0 lies 0.51 eV higher by a hydrogen-like estimate.", "Counting from the valence-band top, the study from r²SCAN's energies, in HSE06's gap of 1.8 eV, has (+1/−1) at 1.20 eV. That puts (+1/−1) 0.57 eV below HSE06's conduction-band bottom.", "At a charge of +1, it has 1 N at 1.06 Å. At a charge of −1, it has 3 Hf at 2.03 Å and 3 N at 2.23 Å.", "The remaining notes are on the crystal's structure and ground state.", "The crystal lies 15 meV per atom above another structure of this formula, one built by analogy with a form of Zr₂N₂S, in space group P6_3/mmc."]}, "run_times": {"this_property": ["Our DFT code, r²SCAN DFPT permittivity and Born charges with their ground state (5 atoms, 243 k-points, further k-points of its own for the field's response): 20 s on 4 vCPUs (AMD EPYC).", "Our DFT code, RPA@r²SCAN dielectric matrix at one q-point with its ground state (5 atoms, 9 k-points, 639 empty bands, 150 eV screening cutoff): 7 s on 4 vCPUs (AMD EPYC).", "Our DFT code, DD-RSH-CAM single point (5 atoms, 243 k-points): 21 s on 16 vCPUs (AMD EPYC).", "Our DFT code, r²SCAN single point (5 atoms, 196 k-points): 5 s on 4 vCPUs (AMD EPYC).", "Our DFT code, HSE06 single point (5 atoms, 243 k-points): 13 s on 16 vCPUs (AMD EPYC).", "Our DFT code, r²SCAN single point with band energies (5 atoms, 320 k-points, bands at 4 k-points): 5 s on 4 vCPUs (AMD EPYC).", "Our DFT code, r²SCAN DFPT Γ-point phonons, permittivity and Born charges with their ground state (5 atoms, 243 k-points, further k-points of its own for the field's response): 32 s on 4 vCPUs (AMD EPYC).", "pydefect, finite-size charge corrections, 13 runs: 2 to 3 s each on 4 vCPUs (AMD EPYC), summing to 27 s.", "Its runs, timed or not, include those on the perfect crystal, and the semilocal search for the defect's structures."]}}